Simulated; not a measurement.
{"formula": "CaZr2Ni9", "space_group": "R-3m", "property": "orbital make-up of the electronic states", "method": {"name": "r²SCAN, with Löwdin's projections of the states", "program": "our DFT code", "known_error": "In our tests on 61 crystals, our DFT code and VASP agreed within 0.05 eV on a centre and 1 point on a share nine times in ten, but another choice of orbitals often changes a share by 10 to 60% of itself, and typically moves a centre by 0.1 eV, or by 0.3 for an early metal's d and 0.7 for a metal's p."}, "notes": ["Our DFT code projects the states on free atoms' orbitals, made orthogonal by Löwdin's method, and our own script averages over energy, so counts and shares are approximate.", "A shell's centre is the mean energy of the middle 80% of its filled states, over all its element's atoms, and its marks are the means around their 10% and 90% points. Its count includes its share of the bonds, so a formally empty shell has one too.", "Energies are from the Fermi level, and states are counted down to −12 eV, or −17 for Zr 4d. A shell may have gaps between its marks, so its centre is a mean and needn't be a level. Weight in a distant band can pull a mark far out, and the centre too.", "Densities of states are of both spins, and are converged to about 5%, except beside narrow peaks and in dips. Those at the Fermi level are averaged over about 0.1 eV, so beside a steep edge they take in its tail.", "The rest of the states lies in shells that aren't named, such as most elements' outer s, or in no orbital, as between the atoms. Most metals' empty p shells aren't projected on, so their neighbours' counts and shares take in part of that weight.", "The empty d shell of Ca is projected on for the shares, and not for the counts.", "The d shell of Ca is wide enough to take in part of the neighbours' states, so its weight at the Fermi level can be too high."], "caution": "The crystal's structure or ground state is in some doubt; see the notes after the results.", "structure": {"cell": {"a": 4.865, "c": 23.535}, "sites": [["Ca", "3a", 0, 0, 0], ["Zr", "6c", 0, 0, 0.139], ["Ni", "3b", 0, 0, 0.5], ["Ni", "6c", 0, 0, 0.3335], ["Ni", "18h", 0.1641, 0.8359, 0.2485]], "relaxed_in": "r²SCAN", "starting_structure": "a calculated one from the Alexandria database"}, "values": {"filled_shells": {"Zr 4d": {"electrons_per_atom": 3.2, "centre_eV": -2.78, "lower_mark_eV": -4.8, "upper_mark_eV": -0.7}, "Ni 3d": {"electrons_per_atom": 8.9, "centre_eV": -2.07, "lower_mark_eV": -3.6, "upper_mark_eV": -0.6}}, "states_at_the_fermi_level_per_eV_per_atom": 0.86, "mean_states_per_eV_per_atom_in_ranges_from_the_fermi_level": {"−1.5 to 0 eV": 1.72, "−0.3 to 0 eV": 0.9, "0 to 0.3 eV": 0.78, "0 to 1.5 eV": 0.75}, "shares_at_the_fermi_level_percent": {"Ni 3d": 72, "Zr 4d": 13, "Ca 3d": 2, "the rest": 13}, "states_at_the_fermi_level_per_eV_per_atom_of_its_element": {"Ca 3d": 0.24, "Zr 4d": 0.66, "Ni 3d": 0.82}}, "ground_state": {"method": "r²SCAN", "program": "our DFT code", "energy_above_hull_meV_per_atom": 48, "magnetic_order": "ferromagnetic", "kind_of_order_is_decided_in_this_method": false}, "notes_on_the_results": {"notes": ["Within 1.5 eV of the Fermi level the density of states, per eV and atom and averaged over about 0.1 eV, is highest (2.51) at −1.15 eV. Within 1.5 eV of the Fermi level it is lowest (0.61) at +0.30 eV.", "The remaining notes are on the crystal's structure and ground state.", "The magnetic order is undecided, since the lowest states are too close to rank with confidence. DFT often gives a metal weak moments that the real one lacks, so this one's may not be real."]}, "run_times": {"this_property": ["Our DFT code, r²SCAN single point with density of states, 2 runs (12 atoms, 9×9×9 k-mesh, 16×16×16 k-mesh for the density of states, spin-polarised): 1.9 to 3.2 min each on 16 vCPUs (Intel Xeon).", "Of these, the runs added for the analysis of the shells (methods run: r²SCAN) used 31 vCPU-minutes.", "Of these, the runs added for the analysis of the Fermi level (methods run: r²SCAN) used 51 vCPU-minutes.", "A calculation may also rest on runs that weren't added for it."]}}